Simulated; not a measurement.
{"formula": "La2PdZn", "space_group": "P2_1/m", "property": "Bader charges", "method": {"name": "r²SCAN, with Bader's analysis of the density", "program": "our DFT code", "known_error": "In our tests on over 100 crystals, our DFT code's and VASP's mean charges of an element differed by 0.01 e in the median, and by about 0.3 e at most, in perchlorates, where our DFT code's match a calculation with all the electrons."}, "notes": ["A Bader charge is not an oxidation state: in a salt it's usually smaller, and in an alloy it also counts how the atoms share the space.", "Our own script averages the atoms' charges, and gives any maximum of the density on a bond between two like atoms of a non-metal or metalloid to those atoms.", "Electrons between the atoms, as in an electride, count as an atom's unless the density has a maximum there."], "caution": "The crystal's structure or ground state is in some doubt; see the notes after the results.", "structure": {"cell": {"a": 6.096, "b": 4.718, "c": 8.002, "beta": 112.09}, "sites": [["La", "2e", 0.1843, 0.25, 0.4229], ["La", "2e", 0.7152, 0.25, 0.9295], ["Pd", "2e", 0.1726, 0.25, 0.7877], ["Zn", "2e", 0.6272, 0.25, 0.2886]], "relaxed_in": "r²SCAN", "starting_structure": "a calculated one from the Alexandria database"}, "values": {"mean_charges_e": {"La": 1.24, "Pd": -1.56, "Zn": -0.92}, "mean_basin_volumes_Å3": {"La": 26.0, "Pd": 29.2, "Zn": 25.5}}, "ground_state": {"method": "r²SCAN", "program": "our DFT code", "energy_above_hull_meV_per_atom": 29, "magnetic_order": "none"}, "notes_on_the_results": {"notes": ["The remaining notes are on the crystal's structure and ground state.", "Learned potentials relaxed some other structures of this formula and put them higher, and DFT didn't calculate them, so one may still be lower."]}, "run_times": {"this_property": ["Our DFT code, r²SCAN single point with Bader charges (8 atoms, 420 k-points): 17 s on 16 vCPUs (AMD EPYC)."]}}